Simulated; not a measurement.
{"series": "Core levels of the products of the adsorption of the compounds MF3 on bare anatase TiO₂(101)", "what_changes": "the central atom M", "about": "These values are gathered from the members' own records, and the series may have further members that aren't given here. A pair of members is compared in the methods that have both. The methods disagree on it if two put it in opposite orders, each by more than any stated margin, and it's otherwise too close to tell if one is within that margin. Signs are counted likewise. A percentage is null where the mean size is within the margin. Agreement between methods doesn't show that they're right.", "quantities": [{"quantity": "F 1s binding energy from the clean face's vacuum level, in eV", "methods_and_checks": ["Plane-wave PAW DFT in VASP 6.6.1, as the difference of total energies with and without a core hole, corrected on a surface for the hole's periodic images. Each functional takes the same structure, which r²SCAN+rVV10 in our DFT code relaxed, mostly from a learned potential's proposal. Each element's binding energies are tied to one measured line, so the functionals' agreement on their size shows little, and it's their changes between members that test them. The runs have a frozen core, and on our test molecules r²SCAN's 2p shifts of Al, Si, P and S were on average 6 to 7% larger than all-electron PySCF's, by up to 0.6 eV, and some metals' were off by as large a share or more. A small shift whose initial- and final-state parts nearly cancel can be off by a larger one. A member with unlike atoms of an element gives the sort that its note names. Unless the quantity names an element, that atom can be of another element from one member to the next, as the one that binds comes first. Outside metals each face has its own zero, its vacuum level, so a change of binding energy between faces includes that of their potentials, and spectra wouldn't show it as it stands. Members can differ in their site and coverage, and their own records have the known errors."], "members": [{"member": "NF3", "note": "1s of F, bonded to 2 Ti of the surface; its sort is unchecked against measurements", "r²SCAN": 690.53, "HSE06": 690.57, "PBEsol": 690.44}, {"member": "ClF3", "note": "1s of F, bonded to Ti of the surface; its sort is unchecked against measurements", "r²SCAN": 689.38, "HSE06": 689.39, "PBEsol": 689.4}], "agreement": {"margin": 0.1, "all methods": {"on_each_member's_sign": {"agree": 2, "disagree": 0}, "on_each_pair's_order": {"agree": 1, "disagree": 0}}, "HSE06 against r²SCAN": {"on_each_member's_sign": {"agree": 2, "disagree": 0}, "on_each_pair's_order": {"agree": 1, "disagree": 0}, "mean_difference": 0.025, "mean_absolute_difference_as_percent_of_the_mean_size": 0.0, "mean_absolute_difference_in_changes_between_members_as_percent_of_their_mean_size": 2.6}, "PBEsol against r²SCAN": {"on_each_member's_sign": {"agree": 2, "disagree": 0}, "on_each_pair's_order": {"agree": 1, "disagree": 0}, "mean_difference": -0.035, "mean_absolute_difference_as_percent_of_the_mean_size": 0.0, "mean_absolute_difference_in_changes_between_members_as_percent_of_their_mean_size": 9.6}}}, {"quantity": "shift of the named atom's line from the free molecule's, in eV", "methods_and_checks": ["Plane-wave PAW DFT in VASP 6.6.1, as the difference of total energies with and without a core hole, corrected on a surface for the hole's periodic images. Each functional takes the same structure, which r²SCAN+rVV10 in our DFT code relaxed, mostly from a learned potential's proposal. Each element's binding energies are tied to one measured line, so the functionals' agreement on their size shows little, and it's their changes between members that test them. The runs have a frozen core, and on our test molecules r²SCAN's 2p shifts of Al, Si, P and S were on average 6 to 7% larger than all-electron PySCF's, by up to 0.6 eV, and some metals' were off by as large a share or more. A small shift whose initial- and final-state parts nearly cancel can be off by a larger one. A member with unlike atoms of an element gives the sort that its note names. Unless the quantity names an element, that atom can be of another element from one member to the next, as the one that binds comes first. Outside metals each face has its own zero, its vacuum level, so a change of binding energy between faces includes that of their potentials, and spectra wouldn't show it as it stands. Members can differ in their site and coverage, and their own records have the known errors."], "members": [{"member": "NF3", "note": "1s of F, bonded to 2 Ti of the surface; counted from free NF3's F bonded to N; its sort is unchecked against measurements", "r²SCAN": -4.27, "HSE06": -4.28, "PBEsol": -4.33}, {"member": "ClF3", "note": "2p3/2 of Cl in ClF2, bonded to 2 F, and to O of the surface; counted from free ClF3's Cl bonded to 3 F; its own record has a doubt; its sort is unchecked against measurements. Its energy was slow to settle, probably as electrons drifted into a level that the hole pulls down, so every functional's value may include some or all of that transfer. Its values, but for PBEsol's, are from a second start, which stops sooner, with less transfer of electrons, and where a transfer is real the first may be the better.", "r²SCAN": -3.13, "HSE06": -2.91, "PBEsol": -3.23}], "agreement": {"margin": 0.1, "all methods": {"on_each_member's_sign": {"agree": 2, "disagree": 0}, "on_each_pair's_order": {"agree": 1, "disagree": 0}}, "HSE06 against r²SCAN": {"on_each_member's_sign": {"agree": 2, "disagree": 0}, "on_each_pair's_order": {"agree": 1, "disagree": 0}, "mean_difference": 0.105, "mean_absolute_difference_as_percent_of_the_mean_size": 3.1, "mean_absolute_difference_in_changes_between_members_as_percent_of_their_mean_size": 20.2}, "PBEsol against r²SCAN": {"on_each_member's_sign": {"agree": 2, "disagree": 0}, "on_each_pair's_order": {"agree": 1, "disagree": 0}, "mean_difference": -0.08, "mean_absolute_difference_as_percent_of_the_mean_size": 2.2, "mean_absolute_difference_in_changes_between_members_as_percent_of_their_mean_size": 3.5}}}, {"quantity": "shift from the substrate's own line, of a surface atom that the species has changed, in eV", "methods_and_checks": ["Plane-wave PAW DFT in VASP 6.6.1, as the difference of total energies with and without a core hole, corrected on a surface for the hole's periodic images. Each functional takes the same structure, which r²SCAN+rVV10 in our DFT code relaxed, mostly from a learned potential's proposal. Each element's binding energies are tied to one measured line, so the functionals' agreement on their size shows little, and it's their changes between members that test them. The runs have a frozen core, and on our test molecules r²SCAN's 2p shifts of Al, Si, P and S were on average 6 to 7% larger than all-electron PySCF's, by up to 0.6 eV, and some metals' were off by as large a share or more. A small shift whose initial- and final-state parts nearly cancel can be off by a larger one. A member with unlike atoms of an element gives the sort that its note names. Unless the quantity names an element, that atom can be of another element from one member to the next, as the one that binds comes first. Outside metals each face has its own zero, its vacuum level, so a change of binding energy between faces includes that of their potentials, and spectra wouldn't show it as it stands. Members can differ in their site and coverage, and their own records have the known errors."], "members": [{"member": "NF3", "note": "2p3/2 of surface Ti bonded to 5 O, and to F of the species; its sort is unchecked against measurements", "r²SCAN": 0.27, "HSE06": 0.27, "PBEsol": 0.27}, {"member": "ClF3", "note": "2p3/2 of surface Ti bonded to 5 O, and to F of the species; its own record has a doubt; its sort is unchecked against measurements. Its energy was slow to settle, probably as electrons drifted into a level that the hole pulls down, so every functional's value may include some or all of that transfer.", "HSE06": 0.39, "PBEsol": 0.3}]}]}